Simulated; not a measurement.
{"formula": "Sr5Al2Sn7", "space_group": "C2/m", "property": "electric field gradients and quadrupole couplings", "method": {"name": "r²SCAN", "program": "dft", "known_error": "In our tests on 74 crystals, 83 quadrupole couplings of various elements lay typically 10% from the measured ones, and within 25% four times in five, though small ones can be far off."}, "notes": ["The gradients are for atoms at rest. Vzz is the tensor's principal value of largest size. A coupling is the size of eQVzz/h, for the isotope's tabulated quadrupole moment Q (Stone, IAEA, INDC(NDS)-0833, 2021). A site's number counts its element's sites in the structure's order.", "Spin–orbit coupling is left out, which can move the gradients at and beside Sn. In our tests it moved some heavy elements' by next to nothing, and Bi's in Bi₂Se₃ by over half."], "caution": "Some of these results are doubtful; see the notes after them.", "structure": {"cell": {"a": 8.957, "b": 10.317, "c": 19.538, "beta": 103.91}, "sites": [["Sr", "4g", 0, 0.1963, 0], ["Sr", "4h", 0, 0.2589, 0.5], ["Sr", "4i", 0.2752, 0, 0.8531], ["Sr", "8j", 0.1489, 0.2228, 0.2906], ["Al", "4i", 0.2649, 0, 0.571], ["Al", "4i", 0.4225, 0, 0.2301], ["Sn", "4i", 0.1138, 0, 0.6712], ["Sn", "4i", 0.1161, 0, 0.1488], ["Sn", "4i", 0.1868, 0, 0.4318], ["Sn", "4i", 0.3366, 0, 0.0309], ["Sn", "4i", 0.4429, 0, 0.3668], ["Sn", "8j", 0.14, 0.2957, 0.8601]], "relaxed_in": "r²SCAN", "starting_structure": "a guess, made by putting other elements into a known structure and scaling its cell"}, "values": {"sites": {"Sr1": {"Vzz_1e21_V_per_m2": 0.97, "asymmetry": 0.94, "isotope": "87Sr", "quadrupole_coupling_size_MHz": 7.17, "highest_NQR_line_MHz": 1.11}, "Sr2": {"Vzz_1e21_V_per_m2": 1.37, "asymmetry": 0.61, "isotope": "87Sr", "quadrupole_coupling_size_MHz": 10.1, "highest_NQR_line_MHz": 1.63}, "Sr3": {"Vzz_1e21_V_per_m2": -1.69, "asymmetry": 0.59, "isotope": "87Sr", "quadrupole_coupling_size_MHz": 12.4, "highest_NQR_line_MHz": 2.02}, "Sr4": {"Vzz_1e21_V_per_m2": 2.19, "asymmetry": 0.27, "isotope": "87Sr", "quadrupole_coupling_size_MHz": 16.2, "highest_NQR_line_MHz": 2.68}, "Al1": {"Vzz_1e21_V_per_m2": 2.12, "asymmetry": 0.59, "Vzz_axis": "along b", "isotope": "27Al", "quadrupole_coupling_size_MHz": 7.52, "highest_NQR_line_MHz": 2.13}, "Al2": {"Vzz_1e21_V_per_m2": 0.71, "asymmetry": 0.08, "Vzz_axis": "at 87° to its shortest bond (to Sn)", "isotope": "27Al", "quadrupole_coupling_size_MHz": 2.53, "highest_NQR_line_MHz": 0.757}, "Sn1": {"Vzz_1e21_V_per_m2": 17.9, "asymmetry": 0.28}, "Sn2": {"Vzz_1e21_V_per_m2": -19.5, "asymmetry": 0.32}, "Sn3": {"Vzz_1e21_V_per_m2": 14.4, "asymmetry": 0.72}, "Sn4": {"Vzz_1e21_V_per_m2": -13.0, "asymmetry": 0.81}, "Sn5": {"Vzz_1e21_V_per_m2": 13.1, "asymmetry": 0.02}, "Sn6": {"Vzz_1e21_V_per_m2": -12.6, "asymmetry": 0.16}}}, "ground_state": {"method": "r²SCAN", "program": "dft", "energy_above_hull_meV_per_atom": 37, "magnetic_order": "none"}, "notes_on_the_results": {"notes": ["By Löwdin's projections, Al1's p orbital along the axis of Vzz holds 0.76 electrons, and the two across it 0.73 each on average; Al2's p orbital along the axis of Vzz holds 0.75 electrons, and the two across it 0.71 each on average. These counts move charge from anions to cations, so they compare only between sites with like neighbours, and to about 0.03 electron. In our tests an imbalance of under 0.2 electron followed the gradient poorly.", "At Sr1, Sr2, Sr3, Sr4, Sn1, Sn2, Sn3, Sn4, Sn5 and Sn6, a coarser mesh of k-points may change the gradient by up to a quarter, or by 0.04 × 10²¹ V/m² where it is small.", "Where the asymmetry is near 1, Vzz's sign and axis say little.", "The remaining notes are on the crystal's structure and ground state.", "The crystal's relaxation moved far from the starting structure."]}, "run_times": {"this_property": ["r²SCAN single point with electric field gradients, 2 runs (28 atoms): 41 s (75 k-points) and 56 s (147 k-points) on 16 vCPUs (Intel Xeon).", "r²SCAN single point (28 atoms, 120 k-points): 89 s on 16 vCPUs (Intel Xeon).", "Together these used 50 vCPU-minutes."]}}